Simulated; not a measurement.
{"formula": "AgZn3F8", "space_group": "Cm", "property": "lattice thermal conductivity", "of": {"temperature_K": 300}, "method": {"name": "harmonic phonons by finite displacements in r²SCAN", "program": "Our DFT code for the forces and phonopy 4.13 for the interpolation, with our own scripts for the force constants and sums", "known_error": "In our tests of r²SCAN, 11 of 136 crystals with a measured structure had an imaginary mode, and in 7 crystals whose lowest mode was at 20i to 73i cm⁻¹, VASP's lay within 9 cm⁻¹ of it."}, "notes": ["Wavevectors q are in the reciprocal axes of the conventional cell.", "The remaining notes are on the crystal's structure and ground state.", "r²SCAN can choose the wrong magnetic order, or give one to a crystal that really has none."], "caution": "The crystal's structure or ground state is in some doubt; see the notes after the results.", "values": {"conductivity_W_per_m_K": null}, "structure": {"cell": {"a": 12.468, "b": 3.994, "c": 6.457, "beta": 96.57}, "sites": [["Ag", "2a", 0, 0, 0], ["Zn", "2a", 0.1408, 0, 0.4745], ["Zn", "2a", 0.308, 0, 0.8685], ["Zn", "2a", 0.4462, 0, 0.4643], ["F", "2a", 0.1461, 0, 0.1707], ["F", "2a", 0.1538, 0, 0.783], ["F", "2a", 0.299, 0, 0.5367], ["F", "2a", 0.4052, 0, 0.1474], ["F", "2a", 0.4733, 0, 0.7868], ["F", "2a", 0.6087, 0, 0.4561], ["F", "2a", 0.8359, 0, 0.8728], ["F", "2a", 0.9716, 0, 0.4378]], "relaxed_in": "r²SCAN", "starting_structure": "a calculated one from the Alexandria database"}, "ground_state": {"method": "r²SCAN", "program": "our DFT code", "energy_above_hull_meV_per_atom": 94, "magnetic_order": "ferromagnetic", "kind_of_order_is_decided_in_this_method": false}, "notes_on_the_results": {"notes": ["No conductivity was calculated, since the Boltzmann equation needs every phonon to be real.", "There are imaginary modes at 2 of the 6 wavevectors that were calculated. The lowest calculated mode is 32i cm⁻¹ at q = (1/2, 1/2, 0). It has 79% of its kinetic energy on F and 17% on Ag. F moves furthest. So the crystal would distort at 0 K, unless zero-point motion prevents it. Heat can make such a structure stable, which harmonic phonons can't show.", "The remaining notes are on the crystal's structure and ground state.", "The magnetic order is undecided, since the lowest states are too close to rank with confidence.", "The gap depends on the order: in r²SCAN and on the same k-points, another state, with opposed spins and no net moment, has a gap that is 0.05 eV wider.", "Without a U, the gap in r²SCAN of a compound with moments on an open d shell can be several times too narrow."]}, "run_times": {"this_property": ["Our DFT code, r²SCAN single point, 193 runs (spin-polarised): from 19 s (12 atoms, 384 k-points) to 2.1 min (24 atoms, 192 k-points) on 16 vCPUs, summing to 3.6 h.", "Our DFT code, PBEsol+U single point, 4 runs (12 atoms, spin-polarised): from 9 s (36 k-points, light settings) to 19 s (72 k-points) on 4 vCPUs (Intel Xeon), summing to 57 s.", "Our DFT code, PBEsol+U single point, 2 runs (12 atoms, spin-polarised): 16 s (288 k-points) and 17 s (270 k-points) on 16 vCPUs (Intel Xeon).", "Our DFT code, PBEsol+U search for the lowest filling of the orbitals, 2 runs (12 atoms, 16 k-points, spin-polarised, light settings): 8 to 13 s each on 4 vCPUs (Intel Xeon).", "Our DFT code, PBEsol+U relaxation (12 atoms, 128 k-points, spin-polarised, 6 steps): 19 s on 16 vCPUs (Intel Xeon).", "Our DFT code, PBEsol+U single point with band energies, 3 runs (12 atoms, 270 k-points, spin-polarised): from 18 s (bands at 46 k-points) to 26 s (bands at 227 k-points) on 16 vCPUs (Intel Xeon), summing to 69 s.", "Our DFT code, PBEsol+U DFPT permittivity and Born charges with their ground state (12 atoms, 270 k-points, further k-points of its own for the field's response, spin-polarised): 61 s on 16 vCPUs (AMD EPYC).", "phonopy, phonon spectrum and thermal properties from given force constants (12 atoms): 16 s on 4 vCPUs (Intel Xeon).", "phonopy, phonon density of states from given force constants (12 atoms): 9 s on 4 vCPUs (Intel Xeon).", "Together these used 59 vCPU-hours."]}}